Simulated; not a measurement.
{"formula": "MnAl", "space_group": "P4/nmm", "property": "plasma frequency and Fermi velocity", "method": {"name": "r²SCAN", "program": "The DFT code and BoltzTraP2 26.3.1", "known_error": "In our tests on 28 metals, its plasma frequencies missed the measured ones by 13% in the median and were mostly too high, most of all in the magnets Fe and FeSn, at 1.7 and 2.6 times the measured."}, "notes": ["BoltzTraP2 interpolated the bands from 511 irreducible k-points. The sums over the Fermi surface are at 300 K, without spin–orbit coupling, averaged over magnetic domains. The plasma frequency is Drude's, unscreened. All electrons are taken to have one mean free path λ, which isn't calculated. Correlations that make electrons heavier are left out.", "These are the figures of the magnetic order that is given, and can change much with that order.", "The remaining notes are on the crystal's structure and ground state.", "r²SCAN can give a metal moments that are too large, or that the real one lacks, and can choose the wrong order.", "r²SCAN's large moments on Mn made several metals' volumes over 5% too large in our tests."], "caution": "The crystal's structure or ground state is in some doubt; see the notes after the results.", "structure": {"origin_choice": 2, "cell": {"a": 3.153, "c": 5.702}, "sites": [["Mn", "2c", 0.25, 0.25, 0.1204], ["Al", "2c", 0.25, 0.25, 0.6392]], "relaxed_in": "r²SCAN", "starting_structure": "a calculated one from the Alexandria database"}, "values": {"plasma_frequency_eV": 4.07, "rms_fermi_velocity_1e5_m_per_s": 4.79, "resistivity_times_mean_free_path_1e-16_ohm_m2": 14.8, "lowest_plasma_frequency_eV": 2.95, "highest_plasma_frequency_eV": 4.53, "resistivity_times_mean_free_path_along_best_axis_1e-16_ohm_m2": 12.1, "resistivity_times_mean_free_path_along_worst_axis_1e-16_ohm_m2": 26.9}, "ground_state": {"method": "r²SCAN", "program": "dft", "energy_above_hull_meV_per_atom": 169, "magnetic_order": "antiferromagnetic"}, "notes_on_the_results": {"notes": ["The plasma frequency is 4.53 eV in the ab plane and 2.95 along c, with a root mean square of 4.07. On their own k-mesh, these sums have 0.39 states per eV and atom at the Fermi level.", "The resistivity times λ is 12.1 × 10⁻¹⁶ Ω m² in the ab plane and 26.9 along c, with a harmonic mean of 14.8.", "The remaining notes are on the crystal's structure and ground state.", "The crystal lies 169 meV per atom above another structure of this formula, one from the Materials Project in space group P4/mmm.", "In its magnetic order, a distortion strains the crystal by up to 1.3% and shifts atoms by up to 0.05 Å, which is averaged out in the structure that is given."]}, "run_times": {"this_property": ["r²SCAN single point with band energies, 3 runs (8 atoms, 792 k-points, spin-polarised): from 15 s (bands at 320 k-points) to 22 s (bands at 186 k-points) on 16 vCPUs (Intel Xeon), summing to 58 s.", "BoltzTraP2, band interpolation and Boltzmann transport, 2 runs (8 atoms, 14 bands): 5 s (186 irreducible k-points) and 8 s (511 irreducible k-points) on 4 vCPUs (AMD EPYC).", "Together these used 16 vCPU-minutes."]}}